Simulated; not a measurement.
{"formula": "Zn4SeS3", "space_group": "P-43m", "property": "a dopant's or impurity's charge states, levels and formation energy", "of": {"defect": "N on S's site"}, "series": ["Guests on S's site in Zn4SeS3 (P-43m)", "N on S's site in different crystals"], "results": {"r²SCAN": {"method": {"name": "r²SCAN supercell at one k-point, searched from several starting structures in PBEsol, corrected for its size, and set against HSE06's band edges", "program": "VASP 6.6.1 for the supercells and the alignment of the band edges, and our DFT code for the host's permittivities, gap in HSE06 and competing phases, with our own scripts for the search, the relaxations and the size correction", "known_error": "As it's run here, 23 levels of single acceptors were 0.20 eV from measured ones on average, or 48% of their mean depth, and mostly too deep. It gave no value for 1 more, which may be the harder ones. The tests of the method as it's run here weren't blind: the calculation, and our rules for which values count, were refined after results on those cases had been seen, though nothing was fitted to them. With earlier builds and no larger supercell, a blind test missed our pass mark on 15 acceptors, whose depths were 0.20 eV from measured ones on average (75% of the mean depth), and mostly too large. Formation energies were checked only for 8 interstitial 3d metals in Si, and were 0.43 eV (16%) from measured ones on average, and mostly too low.", "formation_energies": "They are VASP's, all raised by 0.11 eV, which is our DFT code's difference from it on single points at a charge of −1, each with its own elements. That is because VASP's PAW files here are lighter."}, "values": {"host_band_gap_in_HSE06_eV": 3.03, "stable_charges": [0, -1], "transition_levels": [{"charges": "0/-1", "above_valence_band_eV": 0.29, "below_conduction_band_eV": 2.74}], "formation_energy_with_fermi_level_at_valence_band_top_eV": {"+3": 3.47, "+2": 3.25, "+1": 3.12, "0": 2.86, "-1": 3.16}, "formation_energy_with_fermi_level_in_mid_gap_eV": 1.64, "growth_for_these_energies": {"favours_the_defect": "most", "chemical_potentials_from_elements_at_0_K_eV": {"N": -1.03, "S": -1.97}, "in_equilibrium_with": ["the phases into which the crystal would decompose, in its place", "N₂ gas at 1000 K and 1 bar", "elemental Zn", "solid ZnS from the Materials Project"]}, "unpaired_electrons": {"0": 1, "-1": 0}}, "bader_charges": {"method": "Bader's partition of r²SCAN's density in our DFT code, on VASP's structures and spins, in units of e. They are usually much smaller than formal charges.", "by_the_cell's_charge": {"0": {"guest": -1.36, "atom_that_it_replaces": -0.97, "nearest_neighbours": [{"element": "Zn", "count": 4, "mean_charge": 0.99, "in_the_perfect_crystal": 0.93}]}, "−1": {"guest": -1.49, "atom_that_it_replaces": -0.97, "nearest_neighbours": [{"element": "Zn", "count": 4, "mean_charge": 0.98, "in_the_perfect_crystal": 0.93}]}}}, "second_code": {"method": "Our DFT code repeated the stable states in r²SCAN as single points on VASP's structures and spins, with its own PAW files and its own energies of the elements. It then searched each for a lower electronic state, with the spin free and the atoms held. The structures, the band edges, any change in a larger supercell and any hydrogen-like estimate are taken from the first calculation, so those aren't checked.", "levels_above_valence_band": {"(0/−1)": {"VASP_eV": 0.29, "dft_eV": 0.28, "difference_as_percent_of_the_gap": -0.4}}, "formation_energy_from_the_elements_in_mid_gap": {"VASP_eV": 2.46, "dft_eV": 2.58, "difference_as_percent": 4.6}, "search_by_charge": {"0": "It found no state more than 0.05 eV lower.", "−1": "It found no state more than 0.05 eV lower."}}, "g0w0": {"method": "Our DFT code ran G₀W₀ from r²SCAN, without spin–orbit coupling, on the host's own cell, with a k-mesh of 3×3×3, and on the defect's closed shells, with the supercell's 48 sites and one k-point. A closed shell's quasiparticle gives the level with the atoms held, and our own code corrects that for the cell's size, taking its charge as a point. VASP's energy of the relaxation that follows is added where an electron leaves, and subtracted where one arrives. A level that takes several electrons at once is the mean of its steps. These levels weren't converged in the cell's size or checked against measurements, and a d or f level can depend strongly on the functional from which G₀W₀ starts.", "host's_gap_eV": 3.4, "levels": {"(0/−1)": {"r²SCAN's_level_as_percent_of_HSE06's_gap": 10, "G₀W₀'s_level_above_its_valence_band_eV": 0.24, "as_percent_of_its_gap": 7, "steps": [{"from_charge": -1, "to_charge": 0, "G₀W₀'s_level_with_the_atoms_held_eV": 0.08, "r²SCAN's_relaxation_energy_eV": 0.16}]}}}}, "HSE06": {"method": {"name": "HSE06 supercell at one k-point, with the atoms relaxed from where r²SCAN left them after a search in PBEsol, and corrected for its size", "program": "Our DFT code, after the semilocal runs in VASP 6.6.1, with our own scripts for the search, the relaxations and the size correction", "known_error": "As it's run here, 22 levels of single acceptors were 0.12 eV from measured ones on average, or 29% of their mean depth. It gave no value for 2 more, which may be the harder ones. The tests of the method as it's run here weren't blind: the calculation, and our rules for which values count, were refined after results on those cases had been seen, though nothing was fitted to them."}, "values": {"host_band_gap_eV": 3.03, "stable_charges": [1, 0, -1], "transition_levels": [{"charges": "+1/0", "above_valence_band_eV": 0.03, "below_conduction_band_eV": 3.0}, {"charges": "0/-1", "rests_on": "a hydrogen-like model with r²SCAN's band mass", "above_valence_band_eV": 0.15, "below_conduction_band_eV": 2.88, "kind": "shallow acceptor"}]}}, "DD-RSH-CAM": {"method": {"name": "DD-RSH-CAM supercell at one k-point, with the atoms relaxed from where r²SCAN left them after a search in PBEsol, and corrected for its size", "program": "Our DFT code, after the semilocal runs in VASP 6.6.1, with our own scripts for the search, the relaxations and the size correction", "known_error": "As it's run here, 20 levels of single acceptors were 0.53 eV from measured ones on average, or 122% of their mean depth, and mostly too deep. We count that as a miss. It gave no value for 4 more, which may be the harder ones. The tests of the method as it's run here weren't blind: the calculation, and our rules for which values count, were refined after results on those cases had been seen, though nothing was fitted to them."}, "values": {"host_band_gap_eV": 3.71, "stable_charges": [3, 2, 1, 0, -1], "transition_levels": [{"charges": "+3/+2", "above_valence_band_eV": 0.06, "below_conduction_band_eV": 3.65}, {"charges": "+2/+1", "above_valence_band_eV": 0.25, "below_conduction_band_eV": 3.45}, {"charges": "+1/0", "above_valence_band_eV": 0.26, "below_conduction_band_eV": 3.45}, {"charges": "0/-1", "above_valence_band_eV": 0.6, "below_conduction_band_eV": 3.1}], "capture_of_a_carrier": {"charge_before": 0, "captures": "electron", "zero_phonon_line_eV": 3.1, "relaxation_energy_eV": 0.65, "mean_phonon_energy_meV": 29, "huang_rhys_factor": 22.5, "classical_barrier_to_nonradiative_capture_eV": 2.3, "emission_peak_if_radiative_eV": 2.45, "emission_width_at_300_K_eV": 0.45}}}}, "agreement": "The functionals r²SCAN, HSE06 and DD-RSH-CAM agree that this defect can turn negative (an acceptor level), but not on whether it can also turn positive (a donor level): in r²SCAN it is stable at a charge of 0 and −1; in HSE06 at +1, 0 and −1; in DD-RSH-CAM at +3, +2, +1, 0 and −1. A level counts here however deep it is, and needn't dope the crystal. Of the levels that can be compared, (0/−1) differs most: r²SCAN, HSE06 and DD-RSH-CAM put it 10%, 5% and 16% of the way up their gaps, and differ by 11% of the gap. In HSE06 it is taken as shallow, with a hydrogen-like model's depth. These results aren't independent: the hybrids start from r²SCAN's structures and spins, or from each other's, and try no other charge, and r²SCAN takes HSE06's band edges.", "formation_energy_from_the_elements_in_mid_gap": {"about": "The guest comes from its element at 0 K, and any atom that it replaces returns to its own, so no compound limits their chemical potentials. The Fermi level is in the middle of HSE06's gap, and each method has its own lowest charge there. The elements have r²SCAN's structures and magnetic orders in each method, but for weak moments and moves worth under 0.05 eV, and any change that r²SCAN found in a larger supercell is added in each. Unless it's noted otherwise, the r²SCAN and rev-vdW-DF2 values are VASP's, shifted by our DFT code's difference from it on single points in r²SCAN. The HSE06 value comes from the same code and supercells as its levels, with no dispersion forces. The rev-vdW-DF2 value comes from single points in VASP on r²SCAN's structures and spins, at each charge within 0.5 eV of the lowest in r²SCAN. HSE06's and rev-vdW-DF2's formation energies haven't been checked against measurements.", "r²SCAN": {"program": "VASP, shifted towards our DFT code", "charge": -1, "energy_eV": 2.58}, "HSE06": {"program": "our DFT code", "charge": -1, "energy_eV": 2.73, "by_charge_with_fermi_level_at_valence_band_top_eV": {"−1": 4.24}}, "rev-vdW-DF2": {"program": "VASP, shifted towards our DFT code", "charge": -1, "energy_eV": 2.2}, "agreement": {"on_the_sign": "they agree", "spread_eV": 0.53, "spread_as_percent_of_the_mean_size": 21}}, "explaining_quantities": {"about": "These are for the first supercell, and the charges that came out stable, except those whose energy is only an estimate. Each functional relaxes from the last one's structure, and stops once it's predicted to gain under 8 meV more (16 in r²SCAN, after its first step), so distances may be a few hundredths of an Å off its own minimum, or still the last one's. One k-point can split bonds that should be equal, by as much as 6% for a soft centre in a narrow gap, and so a splitting of that size doesn't show a real distortion. A guest's move off its site may be false too. Orbitals are Kohn–Sham ones at the supercell's one k-point, which misses the band edges, and count from that functional's own valence-band top with no correction for the cell's charge, so they aren't transition levels. The nearest atoms needn't all be bonded.", "host_band_edges_on_r²SCAN's_structure_with_the_mean_potentials_aligned": {"r²SCAN": {"valence_band_top_eV": 0.0, "conduction_band_bottom_eV": 2.4}, "HSE06": {"valence_band_top_eV": -0.42, "conduction_band_bottom_eV": 2.62}}, "host_static_permittivity_in_r²SCAN_principal_values": [8.8, 8.8, 8.8], "r²SCAN": {"moments_and_shares": "within VASP's atomic spheres", "nearest_atoms_of_the_replaced_atom_Å": {"Zn": [2.34, 2.34, 2.34, 2.34]}, "by_charge": {"0": {"nearest_atoms_Å": {"Zn": [1.98, 1.99, 1.99, 1.99]}, "guest_off_its_site_Å": 0.01, "largest_move_of_a_host_atom_Å": 0.37, "the_cell's_moment_μB": 1, "moment_on_the_guest_μB": 0.23, "highest_filled_orbital": {"eV": -0.43, "percent_on_the_guest": 3}, "lowest_empty_orbital": {"eV": -0.29, "percent_on_the_guest": 22}}, "-1": {"no_atom_moved_in_this_functional": true, "nearest_atoms_Å": {"Zn": [1.96, 1.96, 1.96, 1.96]}, "guest_off_its_site_Å": 0.0, "largest_move_of_a_host_atom_Å": 0.39, "the_cell's_moment_μB": 0, "highest_filled_orbital": {"eV": -0.28, "percent_on_the_guest": 17}, "lowest_empty_orbital": {"eV": 3.64, "percent_on_the_guest": 8}}}}, "HSE06": {"moments_and_shares": "Hirshfeld's and Voronoi's, in our DFT code", "nearest_atoms_of_the_replaced_atom_Å": {"Zn": [2.34, 2.34, 2.35, 2.35]}, "by_charge": {"+1": {"nearest_atoms_Å": {"Se": [1.99], "Zn": [2.0, 2.02, 2.02]}, "guest_off_its_site_Å": 1.1, "largest_move_of_a_host_atom_Å": 0.91, "the_cell's_moment_μB": 0, "highest_filled_orbital": {"eV": -0.21, "percent_on_the_guest": 13}, "lowest_empty_orbital": {"eV": 3.12, "percent_on_the_guest": 16}}, "-1": {"nearest_atoms_Å": {"Zn": [1.96, 1.96, 1.96, 1.96]}, "guest_off_its_site_Å": 0.0, "largest_move_of_a_host_atom_Å": 0.39, "the_cell's_moment_μB": 0, "highest_filled_orbital": {"eV": -0.33, "percent_on_the_guest": 13}, "lowest_empty_orbital": {"eV": 4.35, "percent_on_the_guest": 5}}}}, "DD-RSH-CAM": {"moments_and_shares": "Hirshfeld's and Voronoi's, in our DFT code", "nearest_atoms_of_the_replaced_atom_Å": {"Zn": [2.35, 2.35, 2.35, 2.35]}, "by_charge": {"+3": {"nearest_atoms_Å": {"S": [1.57], "Zn": [2.15, 2.27, 3.01]}, "guest_off_its_site_Å": 0.91, "largest_move_of_a_host_atom_Å": 1.69, "the_cell's_moment_μB": 2, "moment_on_the_guest_μB": 0.91, "highest_filled_orbital": {"eV": -0.52, "percent_on_the_guest": 2}, "lowest_empty_orbital": {"eV": 1.96, "percent_on_the_guest": 26}}, "+2": {"nearest_atoms_Å": {"S": [1.66], "Zn": [2.11, 2.13, 2.17]}, "guest_off_its_site_Å": 1.2, "largest_move_of_a_host_atom_Å": 1.22, "the_cell's_moment_μB": 1, "moment_on_the_guest_μB": 0.41, "highest_filled_orbital": {"eV": -0.36, "percent_on_the_guest": 12}, "lowest_empty_orbital": {"eV": 1.78, "percent_on_the_guest": 30}}, "+1": {"nearest_atoms_Å": {"Se": [1.97], "Zn": [2.0, 2.02, 2.02]}, "guest_off_its_site_Å": 1.1, "largest_move_of_a_host_atom_Å": 0.93, "the_cell's_moment_μB": 0, "highest_filled_orbital": {"eV": -0.15, "percent_on_the_guest": 13}, "lowest_empty_orbital": {"eV": 3.71, "percent_on_the_guest": 15}}, "0": {"nearest_atoms_Å": {"Zn": [2.03, 2.03, 2.08, 2.1]}, "guest_off_its_site_Å": 0.06, "largest_move_of_a_host_atom_Å": 0.34, "the_cell's_moment_μB": 1, "moment_on_the_guest_μB": 0.68, "highest_filled_orbital": {"eV": -0.42, "percent_on_the_guest": 1}, "lowest_empty_orbital": {"eV": 1.56, "percent_on_the_guest": 51}}, "-1": {"nearest_atoms_Å": {"Zn": [1.95, 1.96, 1.95, 1.96]}, "guest_off_its_site_Å": 0.0, "largest_move_of_a_host_atom_Å": 0.39, "the_cell's_moment_μB": 0, "highest_filled_orbital": {"eV": -0.29, "percent_on_the_guest": 12}, "lowest_empty_orbital": {"eV": 5.03, "percent_on_the_guest": 5}}}}}, "structure": {"host": {"relaxed_in": "r²SCAN", "relaxed_by": "our DFT code", "cell": {"a": 5.459}, "sites": [["Zn", "4e", 0.2564, 0.2564, 0.2564], ["Se", "1a", 0, 0, 0], ["S", "3c", 0, 0.5, 0.5]], "starting_structure": "an ordered model of a disordered alloy, made by putting other elements into a structure from the Materials Project or the Crystallography Open Database and relaxing it with the learned potential PET-OMat"}, "defect_in_r²SCAN": {"supercell_vectors_Å": [[-5.459, -5.459, 5.459], [-5.459, 5.459, 5.459], [-5.459, 0.0, -10.918]], "the_16_nearest_atoms_from_the_guest_by_charge_Å": {"0": [["Zn", 1.21, -1.07, -1.14], ["Zn", 1.18, 1.1, 1.16], ["Zn", -1.22, 1.09, -1.13], ["Zn", -1.23, -1.06, 1.15], ["S", 2.66, -2.65, -0.01], ["Se", -0.04, -2.65, 2.67], ["Se", 0.01, -2.66, -2.67], ["Se", -0.02, 2.66, -2.67], ["S", 2.65, 2.68, 0.01], ["S", -2.68, -2.65, 0.01], ["Se", -0.01, 2.67, 2.67], ["S", -2.68, 2.67, -0.02], ["S", 2.68, 0.01, 2.69], ["S", -2.7, 0.01, -2.7], ["S", 2.69, 0.0, -2.72], ["S", -2.71, 0.01, 2.72]], "-1": [["Zn", -1.17, -1.11, 1.11], ["Zn", 1.16, -1.11, -1.12], ["Zn", 1.15, 1.12, 1.12], ["Zn", -1.15, 1.12, -1.12], ["S", 2.67, 0.02, 2.68], ["S", 2.67, 2.68, 0.01], ["S", 2.67, -2.69, -0.02], ["S", -2.68, 2.68, -0.02], ["Se", -0.03, -2.68, 2.68], ["S", -2.68, 0.02, -2.68], ["S", -2.68, -0.02, 2.69], ["S", -2.68, -2.69, 0.01], ["S", 2.68, -0.01, -2.69], ["Se", -0.02, 2.69, -2.69], ["Se", 0.02, -2.69, -2.69], ["Se", 0.01, 2.69, 2.69]]}}}, "notes": {"on all the methods": ["Charges from +3 to −1 were calculated, in a supercell of 48 atoms whose images lie 9.5 Å apart. There, at one mean-value k-point, away from Γ, VASP relaxed 70 defect structures with PBEsol, and then, with r²SCAN, the best at each charge that the defect held. A relaxation stops, often at its first step in the second functional, once it is predicted to gain under 4 meV more in the first or 8 meV in the second (16 after its first step), and that gain is counted. One that runs out of steps may have up to 50 meV left. The size correction (after Kumagai and Oba) uses a static permittivity of 8.8. Of the structures in PBEsol, 40 began from random distortions, at charges of +2, +1, 0 and −1, and twelve of these came to no usable end. Where PBEsol left other forms near the best there, the lowest few were relaxed in r²SCAN too. Last, eight in PBEsol began from the best structure of a nearby charge. That stage found no clearly lower state that is counted. Afterwards the best structure was relaxed again in r²SCAN with another net moment: 2 μB at +3. Such starting structures were picked by the spins that a hybrid or a second code had found in a first pass, by close d orbitals, or by the next charge's new spin. That gave a lower state, in the first supercell by 0.46 eV at +3 (from 0 to 2 μB).", "With r²SCAN, VASP also ran the states that are stable or nearly so in a larger supercell, of 96 atoms whose images lie 13.4 Å apart, but at a charge of 0, a carrier that was held in the first cell didn't stay localised there by our test, which can be too strict. So they all keep the first cell's energies, of which that state's is less sure than usual.", "Only the nearest neighbours are listed, so longer bonds may be left out.", "Every value leaves out spin–orbit coupling, which in r²SCAN narrows the host's gap by 0.05 eV (2%).", "The host was relaxed with its symmetry kept. On a coarser k-mesh that both codes took, VASP's gap with the supercell's PAW files differs from our DFT code's in HSE06 by −0.020 eV (−0.7%), and in DD-RSH-CAM by −0.018 eV (−0.5%).", "DD-RSH-CAM's share of exact exchange comes from the electronic permittivity in r²SCAN, and wasn't made self-consistent. Fitted to the screening in the random-phase approximation on r²SCAN's bands, its inverse range is 1.28 Å⁻¹.", "The search can still miss a lower structure. In 91 settled defects of a random sample, twelve further random starting structures at each charge that they held lowered the least energy at some Fermi level by over 0.1 eV in 11, in r²SCAN's first supercell. The median of those falls was 0.4 eV (17% of the gap), and the largest 1.9 eV. Counting unstable charges too, 27 of 424 states fell by over 0.1 eV. This record's values include no such further random structures.", "To scale any error here, 0.1 eV is 3.3% of this crystal's gap in HSE06. The tests and other runs of ours that the methods' notes cite mostly used earlier builds of the programs."], "on r²SCAN": ["Aligned by the mean electrostatic potential, HSE06's valence-band top lies 0.42 eV below r²SCAN's, and its conduction-band bottom 0.21 eV above r²SCAN's, whose gap is 2.40 eV with the supercell's settings. Unless it is said below, a deep level stays put while those edges move, so its depth changes by that edge's shift.", "No positive state was found to be stable in the gap (though the crossing (+1/0) lies only 0.26 eV inside the valence band).", "At a charge of −1, it has 4 Zn at 1.96 Å, where S had 4 Zn at 2.34 Å. At a charge of 0, with one unpaired electron and 30% of the atoms' spin on one N, it has 4 Zn at 1.99 Å, where S had 4 Zn at 2.34 Å.", "At a charge of +1 it or the atoms near it can rearrange, but the best such structure that was found misses being stable by 0.26 eV where it comes nearest: it has 3 Zn at 2.02 Å and 1 Se at 2.01 Å, where S had 4 Zn at 2.34 Å (of which 1 Zn is now 4.00 Å away), and lies 1.1 Å off the site, and one Se atom has moved 0.9 Å towards the defect's site.", "These energies put the crystal 8 meV per atom above its competing phases of other formulas, which is within the functional's error, so it is taken as level with them, which narrows the chemical potentials' range or fixes them.", "The following capture's numbers are only for information, and aren't settled, since a carrier didn't stay localised in the larger supercell. At a charge of 0 the defect can capture an electron from the conduction-band bottom, which frees 2.74 eV. The atoms then move, by 1.6 amu^½ Å in mass-weighted distance, and give 0.19 eV to phonons, so the emission peaks at 2.55 eV. Of that relaxation, 0.11 eV is the correction for the cell's size, mostly for the ions' polarisation beyond it. The motion and its forces are only those within the cell. They relax too little within the cell for the phonons' energy to be told from noise, but by a classical estimate the band is 0.23 eV wide at half its height at 300 K. As it came, that energy is 28 meV, for a Huang–Rhys factor of 6.7, which is only for information. The two states' parabolas cross 8.6 eV up, which is the classical barrier to capture without light. Any error in HSE06's gap passes into these energies.", "N₂ is taken as no richer than at 1000 K and 1 bar, and all else is at 0 K.", "The depth of the level (0/−1) is nearly all the valence-band top's move to HSE06's and the size correction, so it may in truth be shallow. HSE06 often makes so wide a gap too narrow, by a few tenths of an eV or, in the widest, by over 2 eV, so levels may lie further from one edge or both than is given, and one just inside the true gap may be missed. The edges' error also passes into the formation energies of charged states, and of those with a shallow or localised carrier.", "The chemical potentials rest on energies at 0 K in r²SCAN, by our DFT code, of the elements, the host and any competing phases, each relaxed within its symmetry and searched for lower magnetic states in small cells. Those phases were picked from lists of known and predicted crystals by earlier calculations and learned potentials' estimates, so one may have been missed. Unmeasured cells that seem to be only the host with a little of the guest weren't counted."], "on HSE06": ["Our DFT code then relaxed the perfect cell and seven of the defect's structures in HSE06, on the same lattice. The perfect cell's atoms moved by up to 0.01 Å, which gained 0.00 eV, and the defect's structures were given the same moves beforehand. The valence-band top and the gap of 3.03 eV are HSE06's by our DFT code for the crystal's own cell, whose atoms were relaxed likewise, but on a k-mesh and with its symmetry kept. That hardly changed the gap.", "At each structure's end our DFT code searched for a lower electronic state, with the net spin free. The atoms were held in that search, so it can miss a state that is lower only once they have moved. For the states that count it found none more than 0.03 eV lower.", "As the Fermi level rises through the gap, the defect's charge goes from +1 to 0, then −1. (+1/0) lies 0.03 eV above the valence-band top and 3.00 eV below the conduction-band bottom. (0/−1) is shallow: no deeper state of its hole was found, and a hydrogen-like model with a calculated band mass of 0.87 free-electron masses binds it by roughly 0.15 eV.", "Counting from the valence-band top, the study from r²SCAN's energies, in the same gap, has (0/−1) at 0.29 eV.", "At a charge of −1, it has 4 Zn at 1.96 Å, where S had 4 Zn at 2.35 Å. At a charge of +1, it has 1 Se at 1.99 Å and 3 Zn at 2.02 Å, where S had 4 Zn at 2.35 Å (of which 1 Zn is now 4.00 Å away), and lies 1.1 Å off the site, and one Se atom has moved 0.9 Å towards the defect's site.", "The defect's own relaxation in HSE06 gained 0.02 eV at +3, 0.04 eV at +2, 0.02 eV at +1, 0.07 eV at 0 and 0.00 eV at −1.", "A shallow level's depth isn't the hybrid's own, since the model takes the mass and permittivity that the study in r²SCAN used. The level (+1/0) lies so near the valence-band top that the charge +1 may not be stable. HSE06 often makes so wide a gap too narrow, by a few tenths of an eV or, in the widest, by over 2 eV, so levels may lie further from one edge or both than is given, and one just inside the true gap may be missed."], "on DD-RSH-CAM": ["Our DFT code then relaxed the perfect cell and seven of the defect's structures in DD-RSH-CAM, on the same lattice. The perfect cell's atoms moved by up to 0.01 Å, which gained 0.00 eV, and the defect's structures were given the same moves beforehand. The valence-band top and the gap of 3.71 eV are DD-RSH-CAM's by our DFT code for the crystal's own cell, whose atoms were relaxed likewise, but on a k-mesh and with its symmetry kept. That widened the gap by 0.01 eV. DD-RSH-CAM's share of exact exchange falls from 100% at short range to 18% at long range, which is the inverse of the crystal's electronic permittivity, and is half way between at 0.4 Å.", "At each structure's end our DFT code searched for a lower electronic state, with the net spin free. The atoms were held in that search, so it can miss a state that is lower only once they have moved. For the states that count it found none more than 0.03 eV lower.", "As the Fermi level rises through the gap, the defect's charge goes from +3 to +2, then +1, then 0, then −1. (+3/+2) lies 0.06 eV above the valence-band top and 3.65 eV below the conduction-band bottom. (+2/+1) lies 0.25 eV above the valence-band top and 3.45 eV below the conduction-band bottom. (+1/0) lies 0.26 eV above the valence-band top and 3.45 eV below the conduction-band bottom. (0/−1) lies 0.60 eV above the valence-band top and 3.10 eV below the conduction-band bottom.", "Counting from the valence-band top, the study from r²SCAN's energies, in HSE06's gap of 3.0 eV, has (0/−1) at 0.29 eV. That puts (0/−1) 2.74 eV below HSE06's conduction-band bottom.", "At a charge of −1, it has 4 Zn at 1.96 Å, where S had 4 Zn at 2.35 Å. At a charge of 0, with one unpaired electron and 68% of the atoms' spin on one N, it has 4 Zn at 2.03 to 2.10 Å, where S had 4 Zn at 2.35 Å. At a charge of +1, it has 1 Se at 1.97 Å and 3 Zn at 2.01 Å, where S had 4 Zn at 2.35 Å (of which 1 Zn is now 3.97 Å away), and lies 1.1 Å off the site, and one Se atom has moved 0.9 Å towards the defect's site. At a charge of +2, with one unpaired electron and 78% of the atoms' spin on one N and one S, it has 1 S at 1.66 Å and 3 Zn at 2.11 to 2.17 Å, where S had 4 Zn at 2.35 Å (of which 1 Zn is now 4.15 Å away), and lies 1.2 Å off the site, and one S atom has moved 1.2 Å towards the defect's site. At a charge of +3, with two unpaired electrons and 81% of the atoms' spin on one N and one S, it has 1 S at 1.57 Å and 2 Zn at 2.15 to 2.27 Å, where S had 4 Zn at 2.35 Å (of which 2 Zn are now 3.01 to 3.82 Å away), and lies 0.9 Å off the site, and one S atom has moved 1.7 Å towards the defect's site.", "The defect's own relaxation in DD-RSH-CAM gained 0.03 eV at +3, 0.07 eV at +2, 0.04 eV at +1, 0.09 eV at 0 and 0.00 eV at −1.", "At a charge of 0 the defect can capture an electron from the conduction-band bottom, which frees 3.10 eV. The atoms then move, by 3.6 amu^½ Å in mass-weighted distance, and give 0.65 eV to phonons, so the emission peaks at 2.45 eV. Of that relaxation, 0.14 eV is the correction for the cell's size, mostly for the ions' polarisation beyond it. The motion and its forces are only those within the cell. By the forces that set off that motion, the phonons' mean energy is 29 meV, and so the Huang–Rhys factor is 23. That makes the band 0.32 eV wide at half its height in the cold, and 0.45 eV at 300 K. The two states' parabolas cross 2.3 eV up, which is the classical barrier to capture without light. Any error in DD-RSH-CAM's gap passes into these energies. Stiff modes rule the phonons' mean energy, so the Huang–Rhys factor is a lower bound. This hybrid's light, as it's calculated here, wasn't checked against measurement. In r²SCAN a carrier at a charge of 0 didn't stay localised in the larger supercell. The hybrid wasn't run there, so the first cell's small size may be what holds its own, and this capture's numbers are less sure.", "That near the valence-band top, and at so high a charge, (+3/+2) and (+2/+1) may not lie in the gap at all, given the error of the correction for the cell's size.", "The charges +2 and +1 are stable by 0.10 eV at most, which is within this method's error, so they may not all be stable.", "The search can miss holes that are trapped on separate anions, and the hybrid was given a further start for them only where its notes say so, on one choice of atoms. So a state with several holes may lie lower than any here, by some tenths of an eV or more, which would move or add levels on the valence band's side."]}, "run_times": ["HSE06 single point, with a search for lower states, in our DFT code (48 atoms): 259 s on 8 vCPUs (Intel Xeon).", "HSE06 relaxation, with a search for lower states, in our DFT code, 8 runs (48 atoms): 273 to 1,820 s each on 8 vCPUs (AMD EPYC, Intel Xeon).", "HSE06 band edges of the host in our DFT code, 2 runs (8 atoms): 12 to 24 s each on 16 vCPUs (AMD EPYC, Intel Xeon).", "HSE06 relaxation of the host's own cell in our DFT code (8 atoms): 12 s on 8 vCPUs (AMD EPYC).", "DD-RSH-CAM single point, with a search for lower states, in our DFT code, 2 runs (48 atoms): 170 to 411 s each on 8 vCPUs (Intel Xeon).", "DD-RSH-CAM relaxation, with a search for lower states, in our DFT code, 8 runs (48 atoms): 292 to 1,527 s each on 8 vCPUs (AMD EPYC, Intel Xeon).", "DD-RSH-CAM band edges of the host in our DFT code, 2 runs (8 atoms): 18 to 31 s each on 16 vCPUs (AMD EPYC, Intel Xeon).", "DD-RSH-CAM relaxation of the host's own cell in our DFT code (8 atoms): 11 s on 8 vCPUs (AMD EPYC).", "HSE06 single point of a reference in our DFT code, 2 runs (2 to 32 atoms): 8 to 83 s each on 8 vCPUs (AMD EPYC).", "r²SCAN single point, with a search for lower states, in our DFT code, 3 runs (48 atoms): 32 to 63 s each on 8 vCPUs (AMD EPYC, Intel Xeon).", "r²SCAN single point of a reference in our DFT code, 2 runs (2 to 32 atoms): 3 to 6 s each on 8 vCPUs (AMD EPYC).", "G₀W₀ of the host in our DFT code (8 atoms): 8 s on 16 vCPUs (AMD EPYC).", "G₀W₀ of a doped supercell in our DFT code (48 atoms): 79 s on 16 vCPUs (AMD EPYC)."]}